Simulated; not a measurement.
{"material": "KTaO₃/KTa₀.₂₅Nb₀.₇₅O₃ on KTa₀.₂₅Nb₀.₇₅O₃(001)", "family": "junctions of perovskite oxides", "design": {"substrate": "KTa0.25Nb0.75O3", "face": "001", "first": "KTaO3", "second": "KTa0.25Nb0.75O3"}, "junction": "KTaO₃/KTa₀.₂₅Nb₀.₇₅O₃ on KTa₀.₂₅Nb₀.₇₅O₃(001)", "structure": "perovskite", "substrate": "KTa₀.₂₅Nb₀.₇₅O₃", "face": "(001)", "method": {"program": "dft", "version": "0.2.0 for most permittivities and relaxations of superlattices", "settings": "PAW at 520 eV. Each layer is relaxed in r²SCAN as a strained bulk crystal. Its band edges are those of a dielectric-dependent hybrid, which is PBE0 with its share of exact exchange set once to the inverse of the layer's electronic permittivity in r²SCAN. r²SCAN adds the shifts from a finer k-mesh and from spin–orbit coupling. The potentials at the atoms of an r²SCAN superlattice line up the two layers, whose middles are held while the interfaces relax, and the barriers are the mean of its two interfaces'."}, "check_against_measurements": {"summary": "The barrier for holes was compared with five measured junctions (Schafranek et al., 2011; Treske et al., 2015; Baniecki et al., 2017; Kim et al., 2019; Hoffmann et al., 2026), which are too few for a verdict. Two of the five are photoemission values that their authors think 0.3 and 0.4 eV too small, and two more junctions were left out since laboratories disagree. Its mean error was 0.58 eV in a value, more than the measured values' mean size of 0.34 eV, and 0.43 eV in a change between two junctions, which beats predicting no change (0.73 eV) only through one of the five. Two barriers calculated as 1.1 eV were measured as 0.16 and 0.30 eV, and one calculated as −0.54 eV as 0.15 eV. HSE06, which hadn't been chosen beforehand, did better on the same five, with 0.37 eV in a value and 0.16 eV in a change. The barrier for electrons did worse than predicting no change, with a mean error of 1.2 eV on six junctions, whose values were derived from valence offsets and gaps, or from tunnelling fits that their authors call underestimates (Kim et al., 2017 and 2019; Cho et al., 2021). Alloys and the gaps are unchecked.", "properties": {"barrier for holes": {"bar": "missed, with too few cases, an error in a change of 0.43 eV, against a bar of 0.35 and 0.73 for predicting no change, and an error in a value of 0.58 eV, against a bar of 0.17", "least_change_taken_as_resolved": "0.75 eV"}}, "failed": {"barrier for electrons": "an error in a change of 0.83 eV, against a bar of 0.13 and 0.27 for predicting no change"}}, "warnings": "An alloy is one small ordered cell, the interfaces are undoped, and the atoms don't vibrate. Whether a layer could be grown, or would relax its strain, separate or take another structure, is untested. Each bulk layer keeps a centre of inversion, so a ferroelectric is calculated unpolarised. The superlattice's free planes can polarise. In five junctions with a titanate, barring their moves in the plane changed the r²SCAN line-up by up to 0.05 eV. Relaxed in the DFT code's r²SCAN, eleven alloys' lattice constants lay from 0.1% below to 0.8% above the interpolated ones, so an alloy's strains can be out by that much. Two B cations in equal amounts are in rock-salt order, whose gap may be far from a random alloy's. The layers share an AO plane at one interface and a BO₂ plane at the other, and the barriers are the mean of the two. Those planes leave no charge even where the cations' valences differ, so any electron gas is left out.", "definitions": "The barrier for electrons is the second layer's conduction edge less the first's, and that for holes is the first's valence edge less the second's. Of the four methods, the last is the result, and the only one that the check against measurements speaks of. The substrate only sets the lattice in the plane. Strain is positive under tension, against a lattice that in an alloy is interpolated linearly between calculated ones.", "barriers_from_the_first_layer_into_the_second_eV": {"r²SCAN": {"electrons": -0.604, "holes": -0.021}, "HSE06": {"electrons": -0.671, "holes": -0.019}, "dielectric-dependent hybrid": {"electrons": -0.719, "holes": -0.152}, "that hybrid with spin–orbit coupling": {"electrons": -0.592, "holes": -0.157}}, "calculated_alignment": "straddling (type I)", "layers": [{"material": "KTaO₃", "is_an_ordered_model_of_an_alloy": false, "strains_along_the_cell_vectors_in_the_plane_percent": [0.11, 0.11], "principal_strains_in_the_plane_percent": [0.11, 0.11], "strain_along_the_growth_percent": -0.03, "mean_bonds_A": {"Ta–O": 1.996}, "mean_B_O_B_angles_degrees": {"in the plane": 180.0, "across the plane": 180.0}, "electronic_permittivity_r2scan": 4.91, "share_of_exact_exchange": 0.204, "orbitals_of_the_edges_r2scan": {"valence": {"O 2p": 1.0}, "conduction": {"Ta 5d": 1.0}}, "gap_eV": {"r²SCAN": 2.619, "HSE06": 3.571, "dielectric-dependent hybrid": 3.914, "that hybrid with spin–orbit coupling": 3.768}, "structure_before_relaxing_A": {"symbols": ["O", "O", "O", "O", "O", "O", "O", "O", "O", "O", "O", "O", "Ta", "Ta", "Ta", "Ta", "K", "K", "K", "K"], "cell": [[5.649, 0.0, 0.0], [0.0, 5.649, 0.0], [0.0, 0.0, 7.974913]], "positions": [[1.271025, 1.553475, -0.199383], [4.095525, 1.271025, 0.199383], [1.553475, 4.377975, -0.199383], [4.377975, 4.095525, 0.199383], [0.282436, 0.0, 1.993728], [2.542064, 2.8245, 1.993728], [1.271025, 1.553475, 4.18684], [4.095525, 1.271025, 3.788074], [1.553475, 4.377975, 4.18684], [4.377975, 4.095525, 3.788074], [-0.282436, 0.0, 5.981185], [3.106936, 2.8245, 5.981185], [0.0, 0.0, 0.0], [2.8245, 2.8245, 0.0], [0.0, 0.0, 3.987457], [2.8245, 2.8245, 3.987457], [2.8245, 0.0, 1.993728], [0.0, 2.8245, 1.993728], [2.8245, 0.0, 5.981185], [0.0, 2.8245, 5.981185]]}, "structure_after_relaxing_A": {"symbols": ["O", "O", "O", "O", "O", "O", "O", "O", "O", "O", "O", "O", "Ta", "Ta", "Ta", "Ta", "K", "K", "K", "K"], "cell": [[5.649, 0.0, 0.0], [0.0, 5.649, 0.0], [0.0, 0.0, 7.97728]], "positions": [[1.41225, 1.412257, 7.977248], [4.23675, 1.412243, 3.2e-05], [1.41225, 4.236757, 7.977248], [4.23675, 4.236743, 3.2e-05], [3.2e-05, -4.9e-05, 1.99432], [2.824468, 2.824451, 1.99432], [1.41225, 1.412257, 3.988672], [4.23675, 1.412243, 3.988608], [1.41225, 4.236757, 3.988672], [4.23675, 4.236743, 3.988608], [5.648968, 4.9e-05, 5.98296], [2.824532, 2.824549, 5.98296], [0.0, -0.0, 0.0], [2.8245, 2.8245, 0.0], [0.0, -0.0, 3.98864], [2.8245, 2.8245, 3.98864], [2.824524, -3.4e-05, 1.99432], [-2.4e-05, 2.824466, 1.99432], [2.824476, 3.4e-05, 5.98296], [2.4e-05, 2.824534, 5.98296]]}}, {"material": "KTa₀.₂₅Nb₀.₇₅O₃", "is_an_ordered_model_of_an_alloy": true, "strains_along_the_cell_vectors_in_the_plane_percent": [0.0, 0.0], "principal_strains_in_the_plane_percent": [0.0, 0.0], "strain_along_the_growth_percent": 0.01, "mean_bonds_A": {"Ta–O": 1.996, "Nb–O": 1.998}, "mean_B_O_B_angles_degrees": {"in the plane": 180.0, "across the plane": 180.0}, "electronic_permittivity_r2scan": 5.52, "share_of_exact_exchange": 0.181, "orbitals_of_the_edges_r2scan": {"valence": {"O 2p": 1.0}, "conduction": {"Ta 5d": 0.015, "Nb 4d": 0.985}}, "gap_eV": {"r²SCAN": 1.993, "HSE06": 2.881, "dielectric-dependent hybrid": 3.043, "that hybrid with spin–orbit coupling": 3.019}, "structure_before_relaxing_A": {"symbols": ["O", "O", "O", "O", "O", "O", "O", "O", "O", "O", "O", "O", "Ta", "Nb", "Nb", "Nb", "K", "K", "K", "K"], "cell": [[5.649, 0.0, 0.0], [0.0, 5.649, 0.0], [0.0, 0.0, 7.989]], "positions": [[1.271025, 1.553475, -0.199722], [4.095525, 1.271025, 0.199722], [1.553475, 4.377975, -0.199722], [4.377975, 4.095525, 0.199722], [0.282454, 0.0, 1.99725], [2.542046, 2.8245, 1.99725], [1.271025, 1.553475, 4.194222], [4.095525, 1.271025, 3.794778], [1.553475, 4.377975, 4.194222], [4.377975, 4.095525, 3.794778], [-0.282454, 0.0, 5.99175], [3.106954, 2.8245, 5.99175], [0.0, 0.0, 0.0], [2.8245, 2.8245, 0.0], [0.0, 0.0, 3.9945], [2.8245, 2.8245, 3.9945], [2.8245, 0.0, 1.99725], [0.0, 2.8245, 1.99725], [2.8245, 0.0, 5.99175], [0.0, 2.8245, 5.99175]]}, "structure_after_relaxing_A": {"symbols": ["O", "O", "O", "O", "O", "O", "O", "O", "O", "O", "O", "O", "Ta", "Nb", "Nb", "Nb", "K", "K", "K", "K"], "cell": [[5.649, 0.0, 0.0], [0.0, 5.649, 0.0], [1.2e-05, -1e-05, 7.989655]], "positions": [[1.411068, 1.411091, 7.989617], [4.237901, 1.411053, 4.5e-05], [1.411111, 4.237938, 7.98961], [4.237943, 4.2379, 3.8e-05], [0.0001, -1.1e-05, 1.995743], [2.8244, 2.824479, 1.997378], [1.412139, 1.412164, 3.994866], [4.236888, 1.412089, 3.99478], [1.412124, 4.236901, 3.994875], [4.236873, 4.236826, 3.994789], [5.648912, 1e-06, 5.993912], [2.824612, 2.824512, 5.992277], [0.0, 0.0, -0.0], [2.8245, 2.8245, -0.0], [6e-06, -5e-06, 3.994828], [2.824506, 2.824495, 3.994828], [2.824536, -2.1e-05, 2.000396], [-2.4e-05, 2.824503, 2.000388], [2.824476, 1.1e-05, 5.989259], [3.6e-05, 2.824488, 5.989267]]}}], "superlattice": {"thicknesses_A": {"KTa₀.₂₅Nb₀.₇₅O₃": 22.0, "KTaO₃": 25.9}, "atoms_held": [1, 3, 6, 8, 11, 14, 17, 20, 23, 26, 29, 31, 34, 36, 39, 42, 45, 48, 51, 53, 56, 59, 63, 66, 70, 73, 76, 79, 82, 85, 89, 92, 95, 98, 102, 105, 108, 111, 115, 118], "structure_before_relaxing_A": {"symbols": ["O", "O", "O", "O", "O", "O", "O", "O", "O", "O", "O", "O", "O", "O", "O", "O", "O", "O", "O", "O", "O", "O", "O", "O", "O", "O", "O", "O", "O", "O", "O", "O", "O", "Ta", "Ta", "Ta", "Nb", "Nb", "Nb", "Nb", "Nb", "Nb", "Nb", "Nb", "K", "K", "K", "K", "K", "K", "K", "K", "K", "K", "K", "O", "O", "O", "O", "O", "O", "O", "O", "O", "O", "O", "O", "O", "O", "O", "O", "O", "O", "O", "O", "O", "O", "O", "O", "O", "O", "O", "O", "O", "O", "O", "O", "O", "O", "O", "O", "O", "O", "O", "Ta", "Ta", "Ta", "Ta", "Ta", "Ta", "Ta", "Ta", "Ta", "Ta", "Ta", "Ta", "Ta", "K", "K", "K", "K", "K", "K", "K", "K", "K", "K", "K", "K", "K"], "cell": [[5.649, 0.0, 0.0], [0.0, 5.649, 0.0], [3.3e-05, -2.8e-05, 47.897711]], "positions": [[1.411089, 1.411073, 47.897673], [1.411068, 1.411091, 7.989617], [1.41108, 1.411081, 15.979272], [4.237913, 1.411043, 7.9897], [4.237925, 1.411033, 15.979355], [1.411132, 4.23792, 47.897666], [1.411111, 4.237938, 7.98961], [1.411123, 4.237928, 15.979265], [4.237955, 4.23789, 7.989693], [4.237967, 4.23788, 15.979348], [0.0001, 5.648989, 1.995743], [0.000112, 5.648979, 9.985398], [0.000124, 5.648969, 17.975053], [2.8244, 2.824479, 1.997378], [2.824412, 2.824469, 9.987033], [2.824424, 2.824459, 17.976688], [1.412139, 1.412164, 3.994866], [1.412151, 1.412154, 11.984521], [1.412163, 1.412144, 19.974176], [4.236888, 1.412089, 3.99478], [4.2369, 1.412079, 11.984435], [4.236912, 1.412069, 19.97409], [1.412124, 4.236901, 3.994875], [1.412136, 4.236891, 11.98453], [1.412148, 4.236881, 19.974185], [4.236873, 4.236826, 3.994789], [4.236885, 4.236816, 11.984444], [4.236897, 4.236806, 19.974099], [5.648912, 1e-06, 5.993912], [5.648924, 5.648991, 13.983567], [2.824612, 2.824512, 5.992277], [2.824624, 2.824502, 13.981932], [2.824636, 2.824492, 21.971587], [0.0, -0.0, -0.0], [1.2e-05, 5.64899, 7.989655], [2.4e-05, 5.64898, 15.97931], [2.824512, 2.82449, 7.989655], [2.824524, 2.82448, 15.97931], [6e-06, 5.648995, 3.994828], [1.8e-05, 5.648985, 11.984483], [3e-05, 5.648975, 19.974138], [2.824506, 2.824495, 3.994828], [2.824518, 2.824485, 11.984483], [2.82453, 2.824475, 19.974138], [2.824536, 5.648979, 2.000396], [2.824548, 5.648969, 9.990051], [2.82456, 5.648959, 17.979706], [5.648976, 2.824503, 2.000388], [5.648988, 2.824493, 9.990043], [5.649, 2.824483, 17.979698], [2.824476, 1.1e-05, 5.989259], [2.824488, 1e-06, 13.978914], [3.6e-05, 2.824488, 5.989267], [4.8e-05, 2.824478, 13.978922], [6e-05, 2.824468, 21.968577], [1.412283, 1.41223, 23.965839], [1.412283, 1.41223, 31.943119], [1.412283, 1.41223, 39.920399], [4.236783, 1.412215, 23.965903], [4.236783, 1.412215, 31.943183], [4.236783, 1.412216, 39.920463], [4.23675, 1.412243, 3.2e-05], [1.412283, 4.23673, 23.965839], [1.412283, 4.23673, 31.943119], [1.412283, 4.23673, 39.920399], [4.236783, 4.236716, 23.965903], [4.236783, 4.236716, 31.943183], [4.236783, 4.236716, 39.920463], [4.23675, 4.236743, 3.2e-05], [6.5e-05, 5.648924, 25.960191], [6.5e-05, 5.648924, 33.937471], [6.5e-05, 5.648924, 41.914751], [2.824501, 2.824424, 25.960191], [2.824501, 2.824424, 33.937471], [2.824501, 2.824424, 41.914751], [1.412283, 1.41223, 27.954543], [1.412283, 1.41223, 35.931823], [1.412283, 1.41223, 43.909103], [4.236783, 1.412215, 27.954479], [4.236783, 1.412215, 35.931759], [4.236783, 1.412215, 43.909039], [1.412283, 4.23673, 27.954543], [1.412283, 4.23673, 35.931823], [1.412283, 4.23673, 43.909103], [4.236783, 4.236716, 27.954479], [4.236783, 4.236716, 35.931759], [4.236783, 4.236716, 43.909039], [5.649001, 2.1e-05, 21.971551], [5.649001, 2.1e-05, 29.948831], [5.649001, 2.1e-05, 37.926111], [5.649001, 2.1e-05, 45.903391], [2.824565, 2.824522, 29.948831], [2.824565, 2.824522, 37.926111], [2.824565, 2.824522, 45.903391], [3.3e-05, 5.648972, 23.965871], [3.3e-05, 5.648973, 31.943151], [3.3e-05, 5.648973, 39.920431], [2.824533, 2.824472, 23.965871], [2.824533, 2.824473, 31.943151], [2.824533, 2.824473, 39.920431], [2.8245, 2.8245, 0.0], [3.3e-05, 5.648972, 27.954511], [3.3e-05, 5.648972, 35.931791], [3.3e-05, 5.648972, 43.909071], [2.824533, 2.824472, 27.954511], [2.824533, 2.824473, 35.931791], [2.824533, 2.824472, 43.909071], [2.824557, 5.648938, 25.960191], [2.824557, 5.648938, 33.937471], [2.824557, 5.648938, 41.914751], [5.649009, 2.824439, 25.960191], [5.649009, 2.824439, 33.937471], [5.649009, 2.824439, 41.914751], [2.824509, 6e-06, 21.971551], [2.824509, 6e-06, 29.948831], [2.824509, 6e-06, 37.926111], [2.824509, 6e-06, 45.903391], [5.7e-05, 2.824507, 29.948831], [5.7e-05, 2.824507, 37.926111], [5.7e-05, 2.824507, 45.903391]]}, "structure_after_relaxing_A": {"symbols": ["O", "O", "O", "O", "O", "O", "O", "O", "O", "O", "O", "O", "O", "O", "O", "O", "O", "O", "O", "O", "O", "O", "O", "O", "O", "O", "O", "O", "O", "O", "O", "O", "O", "Ta", "Ta", "Ta", "Nb", "Nb", "Nb", "Nb", "Nb", "Nb", "Nb", "Nb", "K", "K", "K", "K", "K", "K", "K", "K", "K", "K", "K", "O", "O", "O", "O", "O", "O", "O", "O", "O", "O", "O", "O", "O", "O", "O", "O", "O", "O", "O", "O", "O", "O", "O", "O", "O", "O", "O", "O", "O", "O", "O", "O", "O", "O", "O", "O", "O", "O", "O", "Ta", "Ta", "Ta", "Ta", "Ta", "Ta", "Ta", "Ta", "Ta", "Ta", "Ta", "Ta", "Ta", "K", "K", "K", "K", "K", "K", "K", "K", "K", "K", "K", "K", "K"], "cell": [[5.649, 0.0, 0.0], [0.0, 5.649, 0.0], [3.3e-05, -2.8e-05, 47.897711]], "positions": [[1.412424, 1.412357, 47.899143], [1.41109, 1.411068, 7.989614], [1.411198, 1.411153, 15.979026], [4.237934, 1.411068, 7.989697], [4.237841, 1.411166, 15.979122], [1.412424, 4.236602, 47.899144], [1.41109, 4.237915, 7.989615], [1.411198, 4.237825, 15.979026], [4.237934, 4.237915, 7.989698], [4.237841, 4.237812, 15.979122], [5.3e-05, 5.648993, 1.996071], [0.000112, 5.648991, 9.9854], [3.4e-05, 5.648988, 17.974214], [2.82454, 2.824493, 1.994319], [2.824412, 2.824491, 9.987034], [2.824413, 2.824488, 17.977573], [1.412168, 1.412125, 3.995644], [1.412144, 1.412122, 11.984526], [1.412055, 1.412242, 19.973215], [4.236843, 1.412177, 3.995636], [4.236892, 1.412122, 11.98444], [4.2368, 1.412244, 19.973151], [1.412168, 4.23686, 3.995645], [1.412144, 4.236859, 11.984527], [1.412055, 4.236734, 19.973216], [4.236843, 4.236808, 3.995637], [4.236892, 4.236859, 11.984441], [4.2368, 4.236731, 19.973151], [5.648963, -8e-06, 5.994197], [5.648924, 5.64899, 13.983569], [2.824451, 2.824492, 5.991131], [2.824624, 2.82449, 13.981933], [2.824438, 2.824487, 21.97366], [0.001158, -6e-06, 0.001326], [1.2e-05, 5.648991, 7.989657], [1e-05, 5.648989, 15.978978], [2.824512, 2.824491, 7.989656], [2.824518, 2.824489, 15.979511], [-2.2e-05, 5.648993, 3.995328], [1.8e-05, 5.64899, 11.984485], [-7.2e-05, 5.648988, 19.972841], [2.82448, 2.824493, 3.992972], [2.824518, 2.82449, 11.984484], [2.82442, 2.824488, 19.974984], [2.824672, 5.648993, 2.004038], [2.824548, 5.648991, 9.990053], [2.824489, 5.648988, 17.979101], [5.649163, 2.824493, 2.004056], [5.648988, 2.824491, 9.990044], [5.648986, 2.824488, 17.979069], [2.824493, -8e-06, 5.989606], [2.824488, -1e-05, 13.978914], [-1.6e-05, 2.824492, 5.989599], [4.8e-05, 2.82449, 13.978923], [-7.7e-05, 2.824487, 21.964486], [1.412223, 1.412138, 23.965047], [1.412283, 1.412234, 31.943119], [1.412291, 1.412229, 39.920585], [4.236676, 1.412123, 23.965107], [4.236783, 1.412234, 31.943183], [4.236807, 1.412227, 39.920592], [4.236808, 1.412223, 0.00146], [1.412223, 4.236835, 23.965048], [1.412283, 4.236734, 31.94312], [1.412291, 4.236736, 39.920586], [4.236676, 4.23685, 23.965108], [4.236783, 4.236735, 31.943184], [4.236807, 4.236737, 39.920593], [4.236808, 4.236764, 0.001461], [0.000104, 5.648986, 25.960602], [6.5e-05, 5.648984, 33.937473], [4.1e-05, 5.648981, 41.915139], [2.824495, 2.824486, 25.961123], [2.824501, 2.824484, 33.937472], [2.824585, 2.824481, 41.914794], [1.412305, 1.412229, 27.954471], [1.412283, 1.412233, 35.931823], [1.412349, 1.412241, 43.909708], [4.236827, 1.412229, 27.954397], [4.236783, 1.412233, 35.931759], [4.236807, 1.412259, 43.90971], [1.412305, 4.236742, 27.954472], [1.412283, 4.236733, 35.931824], [1.412349, 4.23672, 43.909709], [4.236827, 4.236742, 27.954398], [4.236783, 4.236734, 35.93176], [4.236807, 4.236702, 43.909711], [5.648863, -1.3e-05, 21.971881], [5.648965, -1.5e-05, 29.948961], [5.649001, -1.7e-05, 37.926111], [5.649092, -2e-05, 45.903989], [2.824575, 2.824485, 29.949079], [2.824565, 2.824483, 37.926112], [2.824592, 2.82448, 45.903512], [-4.5e-05, 5.648987, 23.966154], [3.3e-05, 5.648984, 31.943153], [4.6e-05, 5.648982, 39.920597], [2.824458, 2.824487, 23.967014], [2.824533, 2.824484, 31.943152], [2.824549, 2.824482, 39.920433], [2.825646, 2.824494, -0.000187], [6.5e-05, 5.648986, 27.954717], [3.3e-05, 5.648983, 35.931793], [7.1e-05, 5.648981, 43.909744], [2.824564, 2.824486, 27.954987], [2.824533, 2.824483, 35.931792], [2.82457, 2.824481, 43.909003], [2.824544, 5.648986, 25.959719], [2.824557, 5.648984, 33.937473], [2.824576, 5.648981, 41.915086], [5.649009, 2.824486, 25.959696], [5.649009, 2.824484, 33.937472], [5.649056, 2.824481, 41.91509], [2.824401, -1.3e-05, 21.965782], [2.824517, -1.5e-05, 29.94885], [2.824509, -1.7e-05, 37.926111], [2.82467, -2e-05, 45.904542], [3.7e-05, 2.824485, 29.948858], [5.7e-05, 2.824483, 37.926112], [0.000207, 2.82448, 45.90453]]}}, "run_times": ["r²SCAN relaxation of a strained layer in the DFT code, 4 runs (20 atoms): 28 to 47 s each on 16 vCPUs (AMD EPYC, Intel Xeon).", "r²SCAN bands and permittivity of a strained layer in the DFT code, 2 runs (20 atoms): 63 to 79 s each on 16 vCPUs (AMD EPYC, Intel Xeon).", "r²SCAN, HSE06, dielectric-dependent hybrid and spin–orbit levels of a strained layer in the DFT code, 2 runs (20 atoms): 105 to 150 s each on 16 vCPUs (AMD EPYC, Intel Xeon).", "r²SCAN relaxation of the superlattice (120 atoms): 124 s on 16 vCPUs (Intel Xeon)."]}